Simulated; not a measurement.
{"film": "amorphous Ga–Zn oxide (Ga:Zn = 5:1)", "defect": "one H in an oxygen vacancy", "method": "Plane-wave PAW DFT in VASP 6.6.1, with the potentials In_d, Ga_d_GW, Zn, O and H, at 450 eV, in a periodic amorphous cell of about 72 metal atoms, made self-consistent at the one k-point (¼, ¼, ¼). Each run begins with a rough one in PBEsol, which in a charged cell gives a BRMIX warning, as it starts from neutral atoms. Every run is a single point at a structure that r²SCAN relaxed in our DFT code, in a cell that a learned potential had quenched. A defect's structure is a minimum from a search about one site. It needn't be the lowest there, nor its charge the stable one. The cell has one defect for about 100 O, and a uniform background cancels any charge. Its O are matched to the perfect film's by the least movement, which also names any vacant site, and a distance from the defect is from the nearest of that site and its H. r²SCAN and LAK are meta-GGAs, and HSE06 is a screened hybrid. A shift is a core electron's binding energy, as XPS sees it, less its element's mean in the perfect cell. An initial-state shift has no hole, and is that of the depth of r²SCAN's 1s level, for the metals too. A shift with the hole comes from the cost in total energy of taking an electron from one atom's O 1s, In 3d, Ga 2p or Zn 2p shell and out of the cell, while the valence electrons relax, without spin, and the atoms and the other core electrons are held. That cost less the 1s level's depth is set against its mean over eight O, or two atoms of that metal, drawn at random from the perfect cell, and the difference is added to the initial-state shift. A defect's cell is aligned with the perfect one on the levels of the half of the atoms that lie furthest from the defect. The atoms described are any hydroxyl's O, the nearest metal to any H on metal and, where electrons are trapped, the nearby metal or pair of metals whose spheres gain most s electrons in r²SCAN. Beside an H, those must also match the metals that hold the electrons in our DFT code. If that leaves no O or no metal, the most changed one is added, which is that within 4 Å whose 1s level the defect moves most, up or down. In, Ga and Zn count as bonded to O within 2.65, 2.35 and 2.5 Å, and to H within 2.45, 2.2 and 2.25, and H to O within 1.3.", "film's_making": "The film is modelled by 8 cubic, periodic and stoichiometric cells of 174 atoms, with no surface and no hydrogen of their own. A learned potential cooled each from a melt, at 10 K/ps from 1,900 to 700 K, at no pressure. r²SCAN relaxed the cells to zero pressure, though a cube keeps a shear stress of about 1 GPa, and aged them: it put a vacancy (neutral, and +2) or a proton at each O, or a hydride beside each metal atom, relaxed, undid that and relaxed again, and kept any form that was over 0.04 eV lower with no O–O or metal–metal bond. A wider search can still find lower ones. A sputtered or ALD film isn't made so, and its structure may differ.", "known_errors": "An initial-state shift can have the wrong sign beside a defect: in our first 450 or so defects, r²SCAN's hole added 0.4 to 1.0 eV at a hydroxyl, and took 0.3 to 1.0 eV from a metal with trapped electrons, 0.2 ± 0.1 from a hydride's metal and 0.1 ± 0.2 from an O beside a vacancy. Beside a charged defect that was alone, with no free carriers, the shifts would be roughly 0.2 eV higher for each positive charge and lower for each negative one, which can be 100% of them, and that isn't added. The few drawn atoms leave the zero of the shifts with a hole unsure by about 0.04 eV, or 8% of a shift of 0.5 eV. In five defects' cells, a cutoff of 600 eV or four k-points moved r²SCAN's shifts by at most 0.01 eV, or 2% of their mean size. Between gases, such shifts were within about 5% of those of PySCF with all electrons, though each metal had only two or three gases. No larger cell was tried, and no second code has repeated a film.", "lab_check": "Against hydroxyls' measured O 1s shifts in eight crystalline hydroxides and oxyhydroxides, r²SCAN's were 14% (0.16 eV) off on average, mostly too small, which passes our bar of 25%. LAK's and HSE06's were 12% off. In amorphous InGaZnO₄, ZnGa₂O₄ and ZnAl₂O₄, seven separations of O 1s from a metal's line, less the same in that metal's own oxide, were 92% (0.23 eV) off in r²SCAN, which misses that bar, though the sources themselves scatter by 0.1 to 0.3 eV. The shifts of metal–metal bonds in GaSe and InSe had the right sign and were 33% too small, but are too few for a test. No shift at a vacancy or a hydride was checked.", "series": "XPS shifts: single H atoms in oxygen vacancies in amorphous Ga–Zn oxide (Ga:Zn = 5:1)", "cell": {"name": "cell 7, site 167", "atoms_with_no_defect": "Ga60 Zn12 O102", "side_Å": 12.86, "film's_density_g/cm³": 5.2}, "charge": "−1", "hydrogen_is": "H on metal", "metals_about_the_vacant_site_in_the_perfect_film": "Ga2Zn", "atoms_within_4_Å_of_the_defect_or_described_below,_by_their_numbers_in_this_cell,_xyz_in_Å": "the vacant site: 0.30 -0.87 1.95; H 173: 0.00 0.00 0.00; Ga 58: 0.99 -1.99 2.51; Ga 13: -1.22 -1.22 1.97; Zn 70: -1.36 0.91 -0.03; Ga 25: 1.74 -0.18 -0.24; O 137: 0.99 -1.75 -1.10; O 168: 1.74 1.41 0.82; Zn 60: 1.78 0.86 2.68; O 118: 2.50 -0.97 2.99; O 87: 1.50 -3.10 1.11; O 98: -2.05 0.41 1.72; O 123: -0.70 2.59 -0.70; O 107: -1.48 -2.36 0.38; O 84: 0.47 0.68 4.29; O 160: 2.00 0.44 -2.06; O 149: -2.68 -0.06 -1.12; O 122: 0.40 -2.88 4.09; Ga 7: 1.06 2.83 -0.13; Ga 36: 0.99 -0.96 -2.74; O 76: -2.37 -2.10 3.22; Ga 30: 0.12 -3.25 -0.23; O 143: 3.38 -0.80 0.34; Ga 15: -3.02 -1.72 -0.43; Ga 6: -1.33 -2.56 4.66; O 120: -0.48 -0.65 -3.83; Zn 68: 3.28 -2.97 0.45; Ga 38: 1.51 -0.01 5.62", "about_this_form": ["Its H is bonded as at charge +1, and metals nearby trap the two further electrons. Except in Ga-rich films with no In, such forms nearly always lie over their site's form at +1 in HSE06, even with the Fermi level at the conduction edge."], "atoms": [{"line": "O 1s of atom 137", "is": "the most changed O within 4 Å", "neighbours_(and_how_many_O_each_metal_has)": "Ga at 1.82 Å (4 O), Ga at 1.94 Å (4 O), Ga at 1.94 Å (5 O); H at 2.29 Å", "from_the_defect_Å": 2.29, "in_the_perfect_film": "Ga at 1.84 Å (4 O), Ga at 1.86 Å (4 O), Ga at 1.99 Å (5 O)", "moved_from_there_Å": 0.47, "initial-state_shift_in_r²SCAN_eV": -0.57, "of_which_the_change_from_the_perfect_film_eV": -0.5, "shift_with_the_hole_eV": {"r²SCAN": -0.7, "LAK": -0.71, "HSE06": -0.7}}, {"line": "Zn 2p of atom 70", "is": "the nearest metal to an H on metal", "neighbours": "O at 1.93, 1.95 and 1.97 Å; H at 1.64 Å; nearest metal Ga at 2.92 Å", "from_the_defect_Å": 1.64, "in_the_perfect_film": "O at 1.86, 1.87, 1.99 and 2.35 Å; nearest metal Ga at 3.03 Å", "moved_from_there_Å": 0.59, "initial-state_shift_in_r²SCAN_eV": 0.21, "of_which_the_change_from_the_perfect_film_eV": -0.48, "shift_with_the_hole_eV": {"r²SCAN": -0.21, "LAK": -0.26, "HSE06": -0.22}}, {"line": "Ga 2p of atom 13", "is": "a metal with a share of the trapped electrons", "neighbours": "O at 1.85, 1.91 and 1.97 Å; nearest metal Ga at 2.40 Å", "from_the_defect_Å": 1.56, "in_the_perfect_film": "O at 1.80, 1.82, 1.83 and 1.90 Å; nearest metal Ga at 2.86 Å", "moved_from_there_Å": 0.27, "s_electrons_gained_in_r²SCAN": 0.1, "initial-state_shift_in_r²SCAN_eV": -0.14, "of_which_the_change_from_the_perfect_film_eV": -0.01, "shift_with_the_hole_eV": {"r²SCAN": -0.51, "LAK": -0.56, "HSE06": -0.56}}, {"line": "Ga 2p of atom 58", "is": "a metal with a share of the trapped electrons", "neighbours": "O at 1.86, 1.89 and 1.91 Å; nearest metal Ga at 2.40 Å", "from_the_defect_Å": 1.43, "in_the_perfect_film": "O at 1.83, 1.83, 1.84 and 1.87 Å; nearest metal Zn at 2.92 Å", "moved_from_there_Å": 0.45, "s_electrons_gained_in_r²SCAN": 0.08, "initial-state_shift_in_r²SCAN_eV": -0.16, "of_which_the_change_from_the_perfect_film_eV": 0.03, "shift_with_the_hole_eV": {"r²SCAN": -0.5, "LAK": -0.59, "HSE06": -0.54}}], "other_atoms_within_4_Å": {"columns": "the atom (and its neighbours), its distance from the defect in Å, its initial-state shift in r²SCAN, and the change in that from the perfect film, in eV", "rows": ["Ga 25 (4 O and 1 H, was 4 O) 1.76 -0.17 -0.04", "O 168 (Ga2Zn) 2.39 -0.10 -0.11", "Zn 60 (4 O, was 5 O) 2.39 0.44 0.51", "O 118 (Ga2Zn) 2.43 0.08 0.36", "O 87 (Ga2Zn) 2.67 -0.50 -0.33", "O 98 (Ga2Zn) 2.69 -0.34 -0.29", "O 123 (Ga2Zn) 2.78 0.09 -0.17", "O 107 (Ga3) 2.81 0.04 -0.19", "O 84 (Ga2Zn) 2.82 0.18 0.12", "O 160 (Ga3) 2.90 0.12 0.01", "O 149 (Ga2Zn) 2.91 0.13 -0.14", "O 122 (Ga3) 2.94 0.15 -0.31", "Ga 7 (4 O) 3.02 -0.07 -0.01", "Ga 36 (4 O) 3.07 0.27 -0.10", "O 76 (Ga3) 3.21 0.01 -0.29", "Ga 30 (5 O) 3.23 -0.46 -0.16", "O 143 (Ga2Zn) 3.47 -0.68 -0.18", "Ga 15 (4 O) 3.51 -0.05 -0.16", "Ga 6 (4 O) 3.59 -0.17 -0.14", "O 120 (Ga2Zn) 3.92 0.52 -0.02", "Zn 68 (4 O, was 5 O) 3.94 -0.16 -0.07", "Ga 38 (4 O) 3.96 0.44 0.06"]}, "initial-state_shifts_in_r²SCAN_of_the_cell's_101_O": {"mean_change_from_the_perfect_film_of_the_14_within_4_Å_eV": -0.15, "greatest_eV": {"here": 0.82, "at_the_same_sites_in_the_perfect_film": 0.88}, "number_over_+0.8_eV": {"here": 2, "at_the_same_sites_in_the_perfect_film": 3}}, "rough_addition_to_the_shifts_beside_the_defect_if_it_were_alone,_with_no_background_or_free_carriers,_as_a_point_charge_in_the_film's_calculated_static_permittivity_eV": -0.24, "mean_seconds_for_one_hole_on_16_vCPUs,_with_the_last_two_starting_from_r²SCAN's_orbitals": {"the start in PBEsol": 297, "r²SCAN": 364, "LAK": 375, "HSE06": 2812}, "run_times": ["r²SCAN ground state, with core levels and field gradients, in VASP, 2 runs (174 atoms): 826 to 848 s each on 16 vCPUs (AMD EPYC).", "single points with a core hole in r²SCAN, then LAK, then HSE06, in VASP, 4 runs (174 atoms): 2,652 to 4,575 s each on 16 vCPUs (AMD EPYC, Intel Xeon).", "LAK ground state, with core levels and field gradients, in VASP (174 atoms): 651 s on 16 vCPUs (AMD EPYC).", "HSE06 ground state, with core levels and field gradients, in VASP (174 atoms): 3,288 s on 16 vCPUs (AMD EPYC)."]}